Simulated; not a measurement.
{"material": "amorphous Si₉₄La₆ oxide", "nominal_atomic_percent": {"La": 2.02, "O": 66.33, "Si": 31.65}, "how_its_cells_were_made": "The learned potential PET-MAD-S 1.6 cooled 6 melts of about 101 atoms (starting temperature 4400 to 4500 K) at 96 to 99 K/ps, with its pressure corrected to DFT's, to 45% of their starting temperature, and then to 300 K in a few ps. VASP, in r²SCAN+rVV10 without spin, then relaxed each glass's atoms and volume at 0 K. Springs kept the hot anions from pairing. So fast a quench leaves more disorder than a real glass has, and the composition may really crystallise or unmix.", "cell": "Number 1 of 6. One cell's values scatter about the glass's.", "atoms_in_the_cell": {"La": 2, "O": 67, "Si": 32}, "structure": {"method": "A learned potential's quench, last relaxed in r²SCAN+rVV10 by our DFT code.", "cubic_cell_side_angstrom": 11.788, "positions_angstrom": {"La": [[10.26, 2.0, 10.44], [4.8, 2.2, 1.6]], "O": [[3.37, 11.67, 1.53], [4.64, 7.54, 3.83], [3.93, 2.1, 6.42], [1.38, 5.82, 0.66], [11.29, 0.29, 6.43], [0.27, 3.55, 0.04], [5.19, 6.69, 8.9], [5.86, 4.99, 10.85], [1.75, 9.89, 9.27], [2.84, 4.23, 5.33], [5.6, 7.72, 11.22], [2.29, 5.2, 7.78], [9.15, 1.68, 5.65], [3.16, 0.09, 8.05], [7.06, 3.51, 1.37], [1.31, 10.44, 0.56], [0.7, 0.46, 8.82], [3.82, 11.48, 4.28], [9.28, 4.2, 7.2], [10.77, 10.27, 8.33], [0.46, 1.14, 0.2], [0.89, 5.38, 9.95], [11.37, 2.95, 6.38], [8.21, 3.32, 3.77], [1.89, 1.88, 4.84], [1.42, 11.69, 3.21], [9.16, 1.81, 1.77], [6.22, 10.5, 4.3], [11.07, 3.4, 9.02], [1.83, 8.0, 11.08], [10.63, 5.73, 11.55], [5.27, 1.53, 8.64], [5.35, 8.95, 1.74], [9.56, 4.36, 1.74], [3.58, 6.1, 10.96], [7.29, 0.39, 9.86], [5.79, 7.17, 6.33], [8.39, 11.31, 2.96], [11.22, 1.46, 4.13], [5.23, 11.62, 6.54], [6.89, 1.18, 4.45], [1.03, 2.43, 2.38], [9.89, 0.88, 8.61], [4.71, 4.91, 7.0], [7.61, 2.77, 8.68], [3.24, 6.82, 5.92], [2.98, 9.45, 2.9], [2.81, 2.61, 0.45], [7.11, 5.29, 7.83], [6.4, 2.63, 10.94], [6.06, 0.39, 2.1], [8.72, 3.79, 11.1], [10.96, 11.1, 10.87], [11.28, 8.63, 10.21], [7.83, 5.72, 0.27], [7.08, 3.21, 6.14], [6.48, 10.17, 11.4], [10.7, 11.38, 1.67], [2.7, 0.09, 10.64], [3.89, 9.76, 11.56], [4.33, 9.29, 5.74], [1.15, 7.49, 8.5], [8.54, 11.68, 0.26], [8.79, 9.92, 10.13], [11.54, 5.44, 7.49], [3.31, 7.31, 1.5], [4.17, 2.61, 3.7]], "Si": [[0.35, 5.13, 11.42], [8.48, 3.24, 2.2], [4.91, 10.72, 5.24], [10.76, 1.63, 5.67], [4.4, 0.93, 7.41], [9.28, 5.06, 0.3], [3.22, 5.28, 6.47], [0.96, 1.42, 3.63], [3.29, 2.69, 5.03], [7.83, 2.34, 5.01], [4.51, 7.71, 5.45], [0.99, 5.88, 8.42], [1.07, 8.5, 9.75], [2.9, 11.06, 3.02], [2.09, 11.48, 9.17], [10.83, 3.96, 7.54], [10.38, 9.93, 9.87], [2.54, 6.83, 0.16], [9.17, 0.18, 1.73], [11.1, 0.05, 8.0], [1.28, 2.47, 0.78], [5.73, 6.04, 7.51], [7.76, 3.85, 7.47], [6.85, 11.72, 3.4], [7.08, 4.15, 11.54], [5.36, 9.15, 0.13], [7.75, 10.97, 10.84], [11.79, 11.39, 0.46], [2.84, 10.92, 0.15], [4.08, 8.29, 2.52], [5.1, 6.37, 10.48], [6.59, 1.83, 9.53]]}}, "density": {"method": "The volume that VASP's r²SCAN+rVV10 gave after the learned potential's quench.", "known_error": "It was 4% from the measured density (root mean square) in 45 oxide glasses and dense films.", "caution": "Some of these results are doubtful; see the notes after them.", "g_per_cm3": 2.28, "notes_on_the_results": {"caution": ["In this cell, 14% of the volume lies over 2.2 Å from any atom, where silica's cells have under 10%. Such holes can put the density, the conductivity and the dielectric constants far under a dense film's."]}}, "thermal_conductivity": {"method": "Calculated by the harmonic theory of Allen and Feldman, in r²SCAN+rVV10 without spin, by our plane-wave PAW DFT code. That relaxed the cell's atoms again at its volume, to 0.003 eV/Å, and found its force constants by perturbation theory, at 500 eV and Γ. They were interpolated to 4×4×4 wavevectors, with the long-ranged forces of the Born charges. A mode's diffusivity sums its couplings to the others by the heat flux, and we gave that sum's delta function a Gaussian's standard deviation of 1.5 meV, which is four spacings of the lower half of the modes. The modes have Bose–Einstein statistics, and the structure is frozen at every temperature. Anharmonicity, the long free paths of sound waves, any electrons' heat and a film's interfaces are left out.", "known_error": "It usually reads low, and it failed its check on films. For about 55 bulk oxide glasses at room temperature, it gave a median 0.8 of the measured value, and 0.65 to 1.1 for eight in ten. About a quarter of those were measured as diffusivities, which we multiplied by our own heat capacities. For 19 oxide and nitride films the median was 0.8 too, but that range was 0.5 to 1.6, and it predicted the changes between one laboratory's films no better than assuming none. In–Zn and In–Ga–Zn oxides read 0.45 to 0.75, and no oxide of Hf or Zr could be checked. Other temperatures are nearly unchecked, and the cold values can be much lower still, as Si₃N₄'s was at 100 K.", "at_300_k_w_per_m_k": 0.798, "along_x_y_and_z_at_300_k_w_per_m_k": [0.766, 0.765, 0.863], "by_temperature_w_per_m_k": {"100 K": 0.39, "150 K": 0.547, "200 K": 0.657, "250 K": 0.738, "300 K": 0.798, "400 K": 0.881, "500 K": 0.933, "600 K": 0.967}}, "dielectric_response": {"method": "Perturbation theory in r²SCAN+rVV10 by our DFT code, on a shifted 2×2×2 mesh, with the ions' part from the harmonic modes at Γ. One soft mode can dominate that part in a cell.", "known_error": "These weren't themselves checked against measurements. In 356 oxide cells both constants were a median 2% above those of a method in VASP, whose static constant erred by about 25% against measured oxides. That one was 1.6 to 1.8 times too high for five of nine films with much La or Zr, and only 0.4 to 0.6 of the four highest measured constants, those of Nb₂O₅, SrTa₂O₆, LaLuO₃ and a bismuth borate.", "electronic_dielectric_constant": 2.12, "static_dielectric_constant": 4.07, "mean_born_charges_e": {"La": 3.54, "O": -1.62, "Si": 3.18}}, "run_times": ["r²SCAN+rVV10 relaxation, perturbation theory with a field and Allen–Feldman sums in our DFT code (101 atoms): 970 s on 16 vCPUs (AMD EPYC)."]}